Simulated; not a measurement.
{"material": "amorphous La₀.₈Y₀.₂O₁.₀₉N₀.₂₇ on InAs", "family": "amorphous insulators on silicon, germanium and other cubic channels", "design": {"channel": "InAs", "host": "La", "guest": "Y", "share": 0.2, "nitrogen": 0.2}, "what": "one cell of amorphous La₀.₈Y₀.₂O₁.₀₉N₀.₂₇", "formula": "La31Y8N11O42", "method": "Quenched from the melt with the learned potential PET-MAD, which also gave the vibrations, and relaxed with its cell in r²SCAN (our DFT code). The gap with vibrations is from one snapshot, so its difference from the gap at rest is noisy. A gap is at Γ. It passes over one filled level for every 20 anions, and up to as many empty ones that are spread over fewer than ten atoms. The optical permittivity is from r²SCAN in VASP.", "check_against_measurements": {"summary": "This method failed its check, against internal photoemission from one group on 12 channels and photoemission from seven groups on silicon. Between channels, a change in the insulator's conduction edge over the channel's valence edge was 0.68 eV off (root mean square), where 0.5 was allowed and predicting no change gives 0.70. A change of insulator was 0.69 eV off for electrons, against 0.64, and 0.87 for holes, against 0.92. Without silica, both were about twice as far off as predicting no change. Against internal photoemission, the conduction edges of insulators other than silica lay 0.5 eV too low on silicon, on average, and 0.5 eV too high on germanium. Barriers for holes were 0.7 eV too high on average, and Al₂O₃'s and HfO₂'s on silicon 0.9 to 2.3 eV too high. Nine of the alloy channels weren't compared, SiGe among them. The channel's gap, which the barrier for electrons subtracts, is unchecked, as are the density, the permittivity and the bonds.", "properties": {}}, "caveats": ["By our own rule, a cell is partly crystallised if its cations' strongest Bragg peak is over half a perfect crystal's. Glassy ones have 0.15 to 0.4 of it, and some lie between.", "The hybrid's gaps of these glasses can miss those of real films by about 2 eV either way. Silica's is 9.9 eV against a measured 8.9 (Afanas'ev and Stesmans, 2000)."], "quench_ps": 13.8, "partly_crystallised": true, "density_g_cm3": 5.954, "optical_permittivity_zz": 4.97, "gap_ev": {"r2scan": 2.457, "hse06": 3.188, "dielectric_dependent_pbe0": 3.562, "dielectric_dependent_pbe0_with_vibrations": 3.492}, "cations": {"La": {"anions_around": 5.839, "median_bond_angstrom": 2.474}, "Y": {"anions_around": 5.875, "median_bond_angstrom": 2.309}}, "largest_force_left_ev_angstrom": 0.053, "structure_from_learned_potential": {"lattice_angstrom": [[11.732, 0.0, 0.0], [0.0, 11.732, 0.0], [0.0, 0.0, 11.732]], "sites_fractional": [["La", 0.1328, 0.5254, 0.607], ["Y", 0.3212, 0.0782, 0.2484], ["La", 0.488, 0.1831, 0.9446], ["La", 0.3534, 0.7572, 0.6749], ["Y", 0.9919, 0.7839, 0.6007], ["La", 0.1086, 0.9137, 0.1154], ["La", 0.6629, 0.2024, 0.6864], ["La", 0.2592, 0.6222, 0.1827], ["N", 0.5742, 0.7434, 0.7962], ["La", 0.5743, 0.4853, 0.7898], ["N", 0.6644, 0.7618, 0.0783], ["O", 0.8465, 0.185, 0.7641], ["La", 0.1135, 0.2388, 0.9694], ["Y", 0.2435, 0.0037, 0.8131], ["N", 0.5985, 0.3888, 0.2781], ["N", 0.289, 0.1739, 0.8962], ["O", 0.9366, 0.3765, 0.995], ["La", 0.2824, 0.4805, 0.9118], ["N", 0.16, 0.3259, 0.558], ["Y", 0.9547, 0.4808, 0.8342], ["La", 0.78, 0.9466, 0.093], ["O", 0.3354, 0.8464, 0.8552], ["La", 0.2343, 0.8182, 0.3882], ["O", 0.0915, 0.928, 0.9129], ["O", 0.9458, 0.9465, 0.2116], ["Y", 0.6322, 0.9273, 0.7943], ["Y", 0.9416, 0.0249, 0.8193], ["O", 0.0884, 0.7127, 0.2254], ["La", 0.9159, 0.7302, 0.3344], ["La", 0.6132, 0.1483, 0.2536], ["O", 0.2612, 0.0088, 0.4159], ["La", 0.5508, 0.8382, 0.2721], ["O", 0.9471, 0.4293, 0.6478], ["La", 0.4193, 0.3768, 0.1824], ["O", 0.5392, 0.0826, 0.7914], ["O", 0.4835, 0.3199, 0.671], ["La", 0.8052, 0.5386, 0.5887], ["La", 0.1275, 0.735, 0.863], ["O", 0.3638, 0.2444, 0.3494], ["La", 0.4417, 0.6046, 0.4243], ["O", 0.2841, 0.8849, 0.2012], ["O", 0.8023, 0.9021, 0.8795], ["O", 0.6442, 0.6806, 0.3605], ["O", 0.4817, 0.014, 0.3149], ["N", 0.7672, 0.5392, 0.7854], ["O", 0.2547, 0.6637, 0.9974], ["N", 0.128, 0.3803, 0.8213], ["O", 0.9356, 0.1104, 0.9961], ["O", 0.9684, 0.6256, 0.9674], ["O", 0.8448, 0.5425, 0.2458], ["La", 0.7764, 0.7016, 0.9063], ["La", 0.2863, 0.2601, 0.7035], ["O", 0.9372, 0.9577, 0.6413], ["La", 0.8211, 0.3583, 0.3447], ["O", 0.9801, 0.6174, 0.4839], ["N", 0.961, 0.1543, 0.4534], ["O", 0.6082, 0.167, 0.4689], ["Y", 0.989, 0.2545, 0.6352], ["O", 0.4491, 0.6622, 0.218], ["O", 0.7122, 0.9624, 0.2882], ["N", 0.4514, 0.8121, 0.4785], ["La", 0.4659, 0.7258, 0.9727], ["O", 0.3075, 0.0666, 0.6463], ["O", 0.8217, 0.7893, 0.5073], ["O", 0.266, 0.652, 0.5095], ["O", 0.1675, 0.8495, 0.6725], ["O", 0.2619, 0.6059, 0.7559], ["O", 0.5567, 0.5556, 0.5797], ["O", 0.0524, 0.861, 0.4401], ["O", 0.6569, 0.0939, 0.0485], ["O", 0.207, 0.4349, 0.0984], ["La", 0.0027, 0.5, 0.1292], ["La", 0.1837, 0.3233, 0.3661], ["O", 0.0912, 0.1231, 0.7426], ["O", 0.0074, 0.3394, 0.261], ["N", 0.4779, 0.5155, 0.9772], ["La", 0.8039, 0.9976, 0.487], ["O", 0.0056, 0.6477, 0.7308], ["La", 0.791, 0.2427, 0.9872], ["La", 0.5311, 0.3462, 0.4738], ["Y", 0.9718, 0.136, 0.2589], ["La", 0.4597, 0.0231, 0.5166], ["N", 0.6498, 0.9582, 0.6099], ["O", 0.4417, 0.187, 0.1395], ["O", 0.7295, 0.3673, 0.5274], ["O", 0.3109, 0.4789, 0.3247], ["La", 0.1173, 0.0336, 0.5493], ["O", 0.8046, 0.2118, 0.2129], ["O", 0.6388, 0.2981, 0.8646], ["La", 0.6326, 0.758, 0.5668], ["La", 0.6506, 0.5783, 0.1894], ["O", 0.1439, 0.1104, 0.1794]]}, "structure_after_r2scan": {"lattice_angstrom": [[11.757, -0.219, -0.103], [-0.219, 12.362, 0.56], [-0.103, 0.56, 11.243]], "sites_fractional": [["La", 0.126, 0.5412, 0.5937], ["Y", 0.3187, 0.0782, 0.2646], ["La", 0.4546, 0.1611, 0.931], ["La", 0.3677, 0.7394, 0.7064], ["Y", 0.982, 0.7988, 0.6032], ["La", 0.1386, 0.9287, 0.1029], ["La", 0.664, 0.2405, 0.6632], ["La", 0.2623, 0.6332, 0.2054], ["N", 0.5937, 0.7568, 0.8248], ["La", 0.5671, 0.4864, 0.7988], ["N", 0.699, 0.7501, 0.094], ["O", 0.8333, 0.1812, 0.7556], ["La", 0.1486, 0.1982, 0.9594], ["Y", 0.2411, 0.9764, 0.8001], ["N", 0.6176, 0.3771, 0.249], ["N", 0.2697, 0.0624, 0.9634], ["O", 0.8962, 0.3905, 0.9776], ["La", 0.2787, 0.49, 0.9314], ["N", 0.1495, 0.3526, 0.5453], ["Y", 0.8997, 0.5147, 0.8224], ["La", 0.7724, 0.9428, 0.0965], ["O", 0.4072, 0.9034, 0.7931], ["La", 0.2269, 0.8141, 0.4144], ["O", 0.0758, 0.9051, 0.9015], ["O", 0.9532, 0.9416, 0.195], ["Y", 0.605, 0.9496, 0.8024], ["Y", 0.9389, 0.0322, 0.8185], ["O", 0.1072, 0.7491, 0.2246], ["La", 0.9325, 0.7702, 0.3161], ["La", 0.6156, 0.1278, 0.228], ["O", 0.2602, 0.9918, 0.4358], ["La", 0.5134, 0.8464, 0.3101], ["O", 0.9711, 0.4379, 0.681], ["La", 0.4571, 0.3907, 0.1333], ["O", 0.527, 0.115, 0.7421], ["O", 0.4881, 0.359, 0.5834], ["La", 0.8194, 0.5449, 0.531], ["La", 0.1077, 0.7214, 0.8788], ["O", 0.3108, 0.2104, 0.3918], ["La", 0.4435, 0.5612, 0.4592], ["O", 0.3172, 0.8921, 0.2298], ["O", 0.7866, 0.9252, 0.8843], ["O", 0.6437, 0.6153, 0.4317], ["O", 0.4829, 0.033, 0.3503], ["N", 0.7409, 0.5676, 0.7302], ["O", 0.2774, 0.7004, 0.9981], ["N", 0.3119, 0.3138, 0.875], ["O", 0.9517, 0.1118, 0.993], ["O", 0.9506, 0.6227, 0.974], ["O", 0.8465, 0.5269, 0.2925], ["La", 0.7757, 0.734, 0.9051], ["La", 0.299, 0.2728, 0.665], ["O", 0.944, 0.9636, 0.6439], ["La", 0.8118, 0.3108, 0.3437], ["O", 0.9956, 0.6512, 0.4818], ["N", 0.953, 0.1533, 0.4365], ["O", 0.6629, 0.1812, 0.4464], ["Y", 0.9748, 0.2743, 0.6232], ["O", 0.4629, 0.6692, 0.2365], ["O", 0.6941, 0.9511, 0.2884], ["N", 0.4354, 0.8041, 0.5025], ["La", 0.4868, 0.7261, 0.0018], ["O", 0.287, 0.0898, 0.6501], ["O", 0.8148, 0.7959, 0.5051], ["O", 0.2556, 0.6146, 0.4318], ["O", 0.1795, 0.8306, 0.6758], ["O", 0.2244, 0.5948, 0.767], ["O", 0.4692, 0.5929, 0.6546], ["O", 0.0442, 0.8826, 0.4352], ["O", 0.6278, 0.0705, 0.024], ["O", 0.1779, 0.4808, 0.1251], ["La", 0.9732, 0.4847, 0.131], ["La", 0.1805, 0.3381, 0.342], ["O", 0.0828, 0.1525, 0.7497], ["O", 0.9997, 0.3173, 0.2354], ["N", 0.4725, 0.5383, 0.9809], ["La", 0.7884, 0.0014, 0.49], ["O", 0.9902, 0.6602, 0.7342], ["La", 0.7942, 0.2305, 0.9654], ["La", 0.4932, 0.2876, 0.4049], ["Y", 0.9736, 0.1282, 0.2334], ["La", 0.4437, 0.0055, 0.5563], ["N", 0.6388, 0.9416, 0.6151], ["O", 0.4406, 0.1981, 0.1474], ["O", 0.8096, 0.3545, 0.5375], ["O", 0.3688, 0.4352, 0.3124], ["La", 0.1066, 0.0532, 0.5308], ["O", 0.8016, 0.1793, 0.1809], ["O", 0.6274, 0.3037, 0.8577], ["La", 0.6382, 0.7469, 0.6066], ["La", 0.6654, 0.5832, 0.2321], ["O", 0.1495, 0.1143, 0.1804]]}, "run_times": ["r²SCAN and HSE06 on the channel's crystal in our DFT code (8 atoms): 52 s on 16 vCPUs (AMD EPYC).", "melt, quench and vibrations of the glass with PET-MAD, 6 runs (92 atoms): 670 to 2,050 s each on 4 vCPUs (AMD EPYC, Intel Xeon).", "r²SCAN relaxation of the glass in our DFT code, 6 runs (92 atoms): 387 to 1,083 s each on 16 vCPUs (AMD EPYC, Intel Xeon).", "levels of the glass in our DFT code, once with HSE06 and twice with dielectric-dependent PBE0, 6 runs (92 atoms): 293 to 588 s each on 16 vCPUs (AMD EPYC, Intel Xeon).", "melt and quench of the insulator on the channel with PET-MAD, 10 runs (241 atoms): 546 to 1,557 s each on 16 vCPUs (AMD EPYC, Intel Xeon).", "r²SCAN relaxation of the stack in our DFT code, 10 runs (241 atoms): 562 to 1,606 s each on 16 vCPUs (AMD EPYC, Intel Xeon)."]}